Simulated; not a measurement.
{"formula": "LaAlO3", "space_group": "R-3c", "property": "a dopant's or impurity's charge states, levels and formation energy", "of": {"defect": "Ba on Al's site"}, "series": ["Guests on Al's site in LaAlO3 (R-3c)", "Ba on Al's site in different crystals"], "results": {"r²SCAN": {"method": {"name": "r²SCAN supercell at one k-point, searched from several starting structures in PBEsol, corrected for its size, and set against HSE06's band edges", "program": "VASP 6.6.1 for the supercells and the alignment of the band edges, and our DFT code for the host's permittivities, gap in HSE06 and competing phases, with our own scripts for the search, the relaxations and the size correction", "known_error": "As it's run here, 23 levels of single acceptors were 0.20 eV from measured ones on average, or 48% of their mean depth, and mostly too deep. It gave no value for 1 more, which may be the harder ones. The tests of the method as it's run here weren't blind: the calculation, and our rules for which values count, were refined after results on those cases had been seen, though nothing was fitted to them. With earlier builds and no larger supercell, a blind test missed our pass mark on 15 acceptors, whose depths were 0.20 eV from measured ones on average (75% of the mean depth), and mostly too large. Localised holes have come out as much as 0.8 eV too deep, which for Zn in Ga₂O₃ was 108% of the measured depth. Formation energies were checked only for 8 interstitial 3d metals in Si, and were 0.43 eV (16%) from measured ones on average, and mostly too low.", "formation_energies": "They are VASP's, all lowered by 0.05 eV, which is our DFT code's difference from it on single points at a charge of −1, each with its own elements. That is because VASP's PAW files here are lighter."}, "values": {"host_band_gap_in_HSE06_eV": 5.32, "stable_charges": [3, 1, 0, -1], "further_charges_may_be_stable": true, "transition_levels": [{"charges": "+3/+1", "above_valence_band_eV": 0.91, "below_conduction_band_eV": 4.41}, {"charges": "+1/0", "rests_on": "the carrier's orbital in the distorted cell without it, which avoids self-interaction", "above_valence_band_eV": 1.94, "below_conduction_band_eV": 3.38}, {"charges": "0/-1", "rests_on": "the carrier's orbital in the distorted cell without it, which avoids self-interaction", "above_valence_band_eV": 2.1, "below_conduction_band_eV": 3.22, "kind": "hole localised at the defect"}], "formation_energy_with_fermi_level_at_valence_band_top_eV": {"+3": 4.83, "+2": 5.76, "+1": 6.65, "0": 8.59, "-1": 10.68}, "formation_energy_with_fermi_level_in_mid_gap_eV": 8.02, "growth_for_these_energies": {"favours_the_defect": "most", "chemical_potentials_from_elements_at_0_K_eV": {"Ba": -4.69, "Al": -7.22}, "in_equilibrium_with": ["O₂ gas at 1000 K and 1 bar", "solid BaLaAlO₄ from the Materials Project", "solid La₂O₃ from the Materials Project"]}, "unpaired_electrons": {"+3": 0, "+1": 0, "0": 1, "-1": 0}, "capture_of_a_carrier": {"charge_before": 0, "captures": "electron", "zero_phonon_line_eV": 3.22, "relaxation_energy_eV": 1.48, "mean_phonon_energy_meV": 68, "huang_rhys_factor": 21.7, "classical_barrier_to_nonradiative_capture_eV": 0.51, "emission_peak_if_radiative_eV": 1.74, "emission_width_at_300_K_eV": 0.8}}, "bader_charges": {"method": "Bader's partition of r²SCAN's density in our DFT code, on VASP's structures and spins, in units of e. They are usually much smaller than formal charges.", "by_the_cell's_charge": {"+3": {"guest": 1.47, "atom_that_it_replaces": 2.6, "nearest_neighbours": [{"element": "O", "count": 6, "mean_charge": -1.26, "in_the_perfect_crystal": -1.58}]}, "+1": {"guest": 1.42, "atom_that_it_replaces": 2.6, "nearest_neighbours": [{"element": "O", "count": 6, "mean_charge": -1.37, "in_the_perfect_crystal": -1.58}]}, "−1": {"guest": 1.4, "atom_that_it_replaces": 2.6, "nearest_neighbours": [{"element": "O", "count": 6, "mean_charge": -1.48, "in_the_perfect_crystal": -1.58}]}}}, "second_code": {"method": "Our DFT code repeated the stable states in r²SCAN as single points on VASP's structures and spins, with its own PAW files and its own energies of the elements. It then searched each for a lower electronic state, with the spin free and the atoms held. The structures, the band edges, any change in a larger supercell and any hydrogen-like estimate are taken from the first calculation, so those aren't checked. For a localised carrier only the closed shell at its structure was repeated, since its energy is taken from that.", "levels_above_valence_band": {"(+3/+1)": {"VASP_eV": 0.91, "dft_eV": 0.93, "difference_as_percent_of_the_gap": 0.4}, "(+1/0)": {"VASP_eV": 1.94, "dft_eV": 1.99, "difference_as_percent_of_the_gap": 0.9}, "(0/−1)": {"VASP_eV": 2.1, "dft_eV": 2.07, "difference_as_percent_of_the_gap": -0.5}}, "formation_energy_from_the_elements_in_mid_gap": {"VASP_eV": 10.6, "dft_eV": 10.55, "difference_as_percent": -0.5}, "search_by_charge": {"+3": "It found no state more than 0.05 eV lower.", "+1": "It found no state more than 0.05 eV lower.", "−1": "It found no state more than 0.05 eV lower."}}, "g0w0": {"method": "Our DFT code ran G₀W₀ from r²SCAN, without spin–orbit coupling, on the host's own cell, with a k-mesh of 3×3×3, and on the defect's closed shells, with the supercell's 80 sites and one k-point. A closed shell's quasiparticle gives the level with the atoms held, and our own code corrects that for the cell's size, taking its charge as a point. VASP's energy of the relaxation that follows is added where an electron leaves, and subtracted where one arrives. A level that takes several electrons at once is the mean of its steps. These levels weren't converged in the cell's size or checked against measurements, and a d or f level can depend strongly on the functional from which G₀W₀ starts.", "host's_gap_eV": 5.89, "levels": {"(+3/+1)": {"r²SCAN's_level_as_percent_of_HSE06's_gap": 17, "G₀W₀'s_level_above_its_valence_band_eV": 1.01, "as_percent_of_its_gap": 17, "steps": [{"from_charge": 3, "to_charge": 2, "G₀W₀'s_level_with_the_atoms_held_eV": 4.86, "r²SCAN's_relaxation_energy_eV": 3.35}, {"from_charge": 1, "to_charge": 2, "G₀W₀'s_level_with_the_atoms_held_eV": -0.04, "r²SCAN's_relaxation_energy_eV": 0.55}]}}}}, "HSE06": {"method": {"name": "HSE06 supercell at one k-point, with the atoms relaxed from where r²SCAN left them after a search in PBEsol, and corrected for its size", "program": "Our DFT code, after the semilocal runs in VASP 6.6.1, with our own scripts for the search, the relaxations and the size correction", "known_error": "As it's run here, 22 levels of single acceptors were 0.12 eV from measured ones on average, or 29% of their mean depth. It gave no value for 2 more, which may be the harder ones. The tests of the method as it's run here weren't blind: the calculation, and our rules for which values count, were refined after results on those cases had been seen, though nothing was fitted to them. It usually binds a localised hole less deeply than the study in r²SCAN does."}, "values": {"host_band_gap_eV": 5.48, "stable_charges": [3, 1, -1], "transition_levels": [{"charges": "+3/+1", "above_valence_band_eV": 0.96, "below_conduction_band_eV": 4.52}, {"charges": "+1/-1", "above_valence_band_eV": 2.03, "below_conduction_band_eV": 3.45}], "further_charges_may_be_stable": true}}, "DD-RSH-CAM": {"method": {"name": "DD-RSH-CAM supercell at one k-point, with the atoms relaxed from where r²SCAN left them after a search in PBEsol, and corrected for its size", "program": "Our DFT code, after the semilocal runs in VASP 6.6.1, with our own scripts for the search, the relaxations and the size correction", "known_error": "As it's run here, 20 levels of single acceptors were 0.53 eV from measured ones on average, or 122% of their mean depth, and mostly too deep. We count that as a miss. It gave no value for 4 more, which may be the harder ones. The tests of the method as it's run here weren't blind: the calculation, and our rules for which values count, were refined after results on those cases had been seen, though nothing was fitted to them. Localised holes have come out over 1 eV too deep, which for Li in MgO is over 150% of the measured depth."}, "values": {"host_band_gap_eV": 6.42, "stable_charges": [3, 1, -1], "transition_levels": [{"charges": "+3/+1", "above_valence_band_eV": 1.73, "below_conduction_band_eV": 4.69}, {"charges": "+1/-1", "above_valence_band_eV": 2.79, "below_conduction_band_eV": 3.63}], "further_charges_may_be_stable": true}}}, "formation_energy_from_the_elements_in_mid_gap": {"about": "The guest comes from its element at 0 K, and any atom that it replaces returns to its own, so no compound limits their chemical potentials. The Fermi level is in the middle of HSE06's gap, and each method has its own lowest charge there. The elements have r²SCAN's structures and magnetic orders in each method, but for weak moments and moves worth under 0.05 eV, and any change that r²SCAN found in a larger supercell is added in each. Unless it's noted otherwise, the r²SCAN and rev-vdW-DF2 values are VASP's, shifted by our DFT code's difference from it on single points in r²SCAN. The HSE06 value comes from the same code and supercells as its levels, with no dispersion forces. The rev-vdW-DF2 value comes from single points in VASP on r²SCAN's structures and spins, at each charge within 0.5 eV of the lowest in r²SCAN. HSE06's and rev-vdW-DF2's formation energies haven't been checked against measurements.", "r²SCAN": {"program": "VASP, shifted towards our DFT code", "charge": -1, "energy_eV": 10.55}, "HSE06": {"program": "our DFT code", "charge": -1, "energy_eV": 10.17, "by_charge_with_fermi_level_at_valence_band_top_eV": {"+3": 6.93, "+1": 8.86, "−1": 12.91}}, "rev-vdW-DF2": {"program": "VASP, shifted towards our DFT code", "charge": -1, "energy_eV": 9.96}, "agreement": {"on_the_sign": "they agree", "spread_eV": 0.59, "spread_as_percent_of_the_mean_size": 6}}, "explaining_quantities": {"about": "These are for the first supercell, and the charges that came out stable, except those whose energy is only an estimate. Each functional relaxes from the last one's structure, and stops once it's predicted to gain under 8 meV more (16 in r²SCAN, after its first step), so distances may be a few hundredths of an Å off its own minimum, or still the last one's. One k-point can split bonds that should be equal, by as much as 6% for a soft centre in a narrow gap, and so a splitting of that size doesn't show a real distortion. A guest's move off its site may be false too. Orbitals are Kohn–Sham ones at the supercell's one k-point, which misses the band edges, and count from that functional's own valence-band top with no correction for the cell's charge, so they aren't transition levels. The nearest atoms needn't all be bonded.", "host_band_edges_on_r²SCAN's_structure_with_the_mean_potentials_aligned": {"r²SCAN": {"valence_band_top_eV": 0.0, "conduction_band_bottom_eV": 4.39}, "HSE06": {"valence_band_top_eV": -0.78, "conduction_band_bottom_eV": 4.54}}, "host_static_permittivity_in_r²SCAN_principal_values": [26.1, 26.1, 29.2], "r²SCAN": {"moments_and_shares": "within VASP's atomic spheres", "nearest_atoms_of_the_replaced_atom_Å": {"O": [1.9, 1.9, 1.9, 1.9, 1.9, 1.9]}, "by_charge": {"+3": {"nearest_atoms_Å": {"O": [2.29, 2.42, 2.47, 2.49, 2.54]}, "guest_off_its_site_Å": 0.6, "largest_move_of_a_host_atom_Å": 1.17, "the_cell's_moment_μB": 0, "highest_filled_orbital": {"eV": -0.02, "percent_on_the_guest": 3}, "lowest_empty_orbital": {"eV": 3.22, "percent_on_the_guest": 5}}, "+1": {"nearest_atoms_Å": {"O": [2.3, 2.33, 2.35, 2.43, 2.71]}, "guest_off_its_site_Å": 0.72, "largest_move_of_a_host_atom_Å": 1.43, "the_cell's_moment_μB": 0, "highest_filled_orbital": {"eV": 0.09, "percent_on_the_guest": 3}, "lowest_empty_orbital": {"eV": 4.08, "percent_on_the_guest": 6}}, "0": {"nearest_atoms_Å": {"O": [2.25, 2.26, 2.26, 2.38, 2.38, 2.55]}, "guest_off_its_site_Å": 0.56, "largest_move_of_a_host_atom_Å": 1.02, "percent_of_the_trapped_carrier_on_the_guest": 8}, "-1": {"nearest_atoms_Å": {"O": [2.25, 2.25, 2.25, 2.46, 2.46, 2.46]}, "guest_off_its_site_Å": 0.53, "largest_move_of_a_host_atom_Å": 0.76, "the_cell's_moment_μB": 0, "highest_filled_orbital": {"eV": 0.73, "percent_on_the_guest": 10}, "lowest_empty_orbital": {"eV": 4.85, "percent_on_the_guest": 3}}}}, "HSE06": {"moments_and_shares": "Hirshfeld's and Voronoi's, in our DFT code", "nearest_atoms_of_the_replaced_atom_Å": {"O": [1.9, 1.9, 1.91, 1.91, 1.91, 1.91]}, "by_charge": {"+3": {"nearest_atoms_Å": {"O": [2.3, 2.43, 2.49, 2.51, 2.56]}, "guest_off_its_site_Å": 0.59, "largest_move_of_a_host_atom_Å": 1.18, "the_cell's_moment_μB": 0, "highest_filled_orbital": {"eV": -0.03, "percent_on_the_guest": 3}, "lowest_empty_orbital": {"eV": 5.18, "percent_on_the_guest": 8}}, "+1": {"nearest_atoms_Å": {"O": [2.29, 2.32, 2.34, 2.44, 2.7]}, "guest_off_its_site_Å": 0.72, "largest_move_of_a_host_atom_Å": 1.43, "the_cell's_moment_μB": 0, "highest_filled_orbital": {"eV": 0.11, "percent_on_the_guest": 4}, "lowest_empty_orbital": {"eV": 5.87, "percent_on_the_guest": 2}}, "-1": {"nearest_atoms_Å": {"O": [2.24, 2.25, 2.25, 2.45, 2.45, 2.45]}, "guest_off_its_site_Å": 0.5, "largest_move_of_a_host_atom_Å": 0.74, "the_cell's_moment_μB": 0, "highest_filled_orbital": {"eV": 0.79, "percent_on_the_guest": 10}, "lowest_empty_orbital": {"eV": 6.15, "percent_on_the_guest": 2}}}}, "DD-RSH-CAM": {"moments_and_shares": "Hirshfeld's and Voronoi's, in our DFT code", "nearest_atoms_of_the_replaced_atom_Å": {"O": [1.9, 1.9, 1.9, 1.9, 1.91, 1.91]}, "by_charge": {"+3": {"nearest_atoms_Å": {"O": [2.3, 2.43, 2.49, 2.52, 2.58]}, "largest_move_of_a_host_atom_Å": 1.2, "the_cell's_moment_μB": 0, "highest_filled_orbital": {"eV": -0.01, "percent_on_the_guest": 3}, "lowest_empty_orbital": {"eV": 6.58, "percent_on_the_guest": 7}}, "+1": {"nearest_atoms_Å": {"O": [2.29, 2.3, 2.32, 2.34, 2.45, 2.71]}, "guest_off_its_site_Å": 0.71, "largest_move_of_a_host_atom_Å": 1.44, "the_cell's_moment_μB": 0, "highest_filled_orbital": {"eV": 0.1, "percent_on_the_guest": 4}, "lowest_empty_orbital": {"eV": 6.91, "percent_on_the_guest": 1}}, "-1": {"nearest_atoms_Å": {"O": [2.24, 2.24, 2.25, 2.44, 2.44, 2.44]}, "guest_off_its_site_Å": 0.47, "largest_move_of_a_host_atom_Å": 0.73, "the_cell's_moment_μB": 0, "highest_filled_orbital": {"eV": 0.81, "percent_on_the_guest": 11}, "lowest_empty_orbital": {"eV": 7.21, "percent_on_the_guest": 2}}}}}, "structure": {"host": {"relaxed_in": "r²SCAN", "relaxed_by": "our DFT code", "cell": {"a": 5.369, "c": 13.111}, "sites": [["La", "6a", 0, 0, 0.25], ["Al", "6b", 0, 0, 0], ["O", "18e", 0.47, 0, 0.25]], "starting_structure": "a measured one from the Crystallography Open Database"}, "defect_in_r²SCAN": {"supercell_vectors_Å": [[-5.369, 3.1, 8.74], [-5.369, -3.1, -8.74], [0.0, -6.199, 8.74]], "the_16_nearest_atoms_from_the_guest_by_charge_Å": {"+3": [["O", -1.93, 1.06, -0.59], ["O", 1.03, -0.83, 1.88], ["O", 0.0, 1.93, 1.46], ["O", 2.29, 0.84, -0.42], ["O", -1.71, -0.37, 1.77], ["O", -1.01, -2.3, -0.35], ["La", -0.39, 0.26, -3.08], ["La", 2.68, -1.59, -0.56], ["O", 1.06, -1.7, -2.51], ["Al", -0.11, -2.89, -1.87], ["La", -3.19, -1.22, -0.58], ["La", -0.22, -2.95, 1.85], ["La", -0.3, 3.45, -0.56], ["O", 0.87, 2.37, -2.51], ["La", 2.46, 1.9, 1.77], ["Al", 2.48, 1.96, -1.89]], "+1": [["O", -0.28, 2.2, 0.55], ["O", -2.23, -0.24, 0.52], ["O", 1.21, 0.93, -1.76], ["O", -0.68, -1.4, -1.76], ["O", 1.52, -1.86, 0.39], ["O", -1.62, 1.28, -1.76], ["La", -0.5, 0.4, 3.02], ["La", -0.58, -3.07, 0.55], ["La", 2.4, 2.03, 0.59], ["O", 1.97, 0.4, 2.58], ["Al", 2.44, -1.16, 1.85], ["La", 2.44, -1.21, -1.81], ["O", 3.42, -0.27, 0.52], ["O", -1.54, -1.86, 2.6], ["La", -3.05, 1.91, 0.54], ["La", -3.05, -1.18, -1.61]], "0": [["O", 1.76, -1.3, 0.51], ["O", -2.17, -0.47, 0.4], ["O", 0.81, 2.05, 0.5], ["O", -1.03, 1.2, -1.78], ["O", -0.08, -1.61, -1.75], ["O", 1.78, 0.62, -1.71], ["La", 0.32, 0.1, 3.06], ["La", -2.61, 1.81, 0.57], ["La", 0.28, -3.19, 0.59], ["O", -0.89, -2.0, 2.6], ["La", -2.51, -1.57, -1.71], ["Al", -2.52, -1.57, 1.77], ["La", 3.05, 1.63, 0.56], ["O", -1.03, 2.13, 2.63], ["La", 0.28, 3.17, -1.6], ["La", 2.92, -1.48, -1.59]], "-1": [["O", 1.54, -1.59, 0.39], ["O", -2.15, -0.52, 0.39], ["O", 0.63, 2.13, 0.39], ["O", -0.32, -1.65, -1.79], ["O", -1.26, 1.11, -1.8], ["O", 1.59, 0.54, -1.79], ["La", 0.0, 0.01, 3.03], ["La", -2.81, 1.64, 0.53], ["La", -0.01, -3.25, 0.53], ["La", 2.83, 1.61, 0.53], ["La", -2.7, -1.55, -1.65], ["La", 2.71, -1.56, -1.64], ["La", 0.02, 3.13, -1.64], ["O", -1.16, -2.1, 2.6], ["O", -1.24, 2.06, 2.6], ["O", 2.41, 0.04, 2.6]]}}}, "notes": {"on all the methods": ["Charges from +3 to −1 were calculated, in a supercell of 80 atoms whose images lie 10.7 Å apart. There, at one mean-value k-point, away from Γ, VASP relaxed 85 defect structures with PBEsol, and then, with r²SCAN, the best at each charge that the defect held. A relaxation stops, often at its first step in the second functional, once it is predicted to gain under 4 meV more in the first or 8 meV in the second (16 after its first step), and that gain is counted. One that runs out of steps may have up to 50 meV left. The size correction (after Kumagai and Oba) uses a static permittivity of 26 to 29 by axis. Of the structures in PBEsol, 60 began from random distortions, at charges of +3, +2, +1, 0 and −1. Where PBEsol left other forms near the best there, the lowest few were relaxed in r²SCAN too. Last, one in PBEsol began from the best structure of a nearby charge. That stage, with its finds carried to nearby charges, lowered the first supercell's own state by 0.76 eV at +3.", "With r²SCAN, VASP also ran the states that are stable or nearly so in a larger supercell, of 200 atoms whose images lie 14.2 Å apart, but not every run there finished and came to rest. So they all keep the first cell's energies.", "Much of the conduction-band bottom lies on La, whose 4f levels r²SCAN misplaces, so the defect's levels are less sure than usual.", "This Ba has no valence electron left to give once the defect's charge is −1, so at +1 and +3 the further holes are on the host's atoms.", "Only the nearest neighbours are listed, so longer bonds may be left out.", "Every value leaves out spin–orbit coupling, which in r²SCAN hardly changes the host's gap.", "The host was relaxed with its symmetry kept. On a coarser k-mesh that both codes took, VASP's gap with the supercell's PAW files differs from our DFT code's in HSE06 by +0.005 eV (+0.1%), and in DD-RSH-CAM by +0.012 eV (+0.2%).", "DD-RSH-CAM's share of exact exchange comes from the electronic permittivity in r²SCAN, and wasn't made self-consistent. Fitted to the screening in the random-phase approximation on r²SCAN's bands, its inverse range is 1.53 Å⁻¹.", "The search can still miss a lower structure. In 91 settled defects of a random sample, twelve further random starting structures at each charge that they held lowered the least energy at some Fermi level by over 0.1 eV in 11, in r²SCAN's first supercell. The median of those falls was 0.4 eV (17% of the gap), and the largest 1.9 eV. Counting unstable charges too, 27 of 424 states fell by over 0.1 eV. This record's values include no such further random structures.", "To scale any error here, 0.1 eV is 1.9% of this crystal's gap in HSE06. The tests and other runs of ours that the methods' notes cite mostly used earlier builds of the programs."], "on r²SCAN": ["Aligned by the mean electrostatic potential, HSE06's valence-band top lies 0.78 eV below r²SCAN's, and its conduction-band bottom 0.14 eV above r²SCAN's, whose gap is 4.39 eV with the supercell's settings. Unless it is said below, a deep level stays put while those edges move, so its depth changes by that edge's shift.", "The level (+3/+1) takes more than one electron at once, but there the charge +2 lies 0.02 eV higher, so near that a negative U isn't shown. At the level (0/−1) the hole is localised on a pair of O that were 2.35 Å apart. Its energy is taken from the orbital that it empties, in the distorted cell with that orbital filled, since r²SCAN would spread it out, and moves with the valence-band top from r²SCAN to HSE06.", "At a charge of −1, it has 6 O at 2.25 to 2.46 Å, where Al had 6 O at 1.90 Å, and lies 0.5 Å off the site, and 3 O atoms have moved 0.7 to 0.8 Å away from the defect's site. At a charge of 0 the defect has the localised hole. It is shared by two O, which close from 2.35 to 2.04 Å and hold 41% and 35% of its orbital.", "At a charge of 0 the defect can capture an electron from the conduction-band bottom, which frees 3.22 eV. The atoms then move, by 4.5 amu^½ Å in mass-weighted distance, and give 1.48 eV to phonons, so the emission peaks at 1.74 eV. Of that relaxation, 0.41 eV is the correction for the cell's size, mostly for the ions' polarisation beyond it. The motion and its forces are only those within the cell. By the forces that set off that motion, the phonons' mean energy is 68 meV, and so the Huang–Rhys factor is 22. That makes the band 0.75 eV wide at half its height in the cold, and 0.80 eV at 300 K. The two states' parabolas cross 0.51 eV up, which is the classical barrier to capture without light. Any error in HSE06's gap passes into these energies. Stiff modes rule the phonons' mean energy, so the Huang–Rhys factor is a lower bound. In our tests of an earlier version of this method in GaN, emission peaks were 0.15 to 0.9 eV too low, or 4 to 26% of its gap.", "By this method a hole also traps itself in the perfect crystal, by 0.36 eV, so no more than the rest of its depth binds it to the defect.", "O₂ is taken as no richer than at 1000 K and 1 bar, and all else is at 0 K.", "The supercell's shape and volume were held, and the strain around this Ba reaches its images, so the formation energies may be too high or too low.", "The charge 0 is stable by only 0.08 eV, which is within this method's error, so it may not be stable at all. HSE06 often makes so wide a gap too narrow, by a few tenths of an eV or, in the widest, by over 2 eV, so levels may lie further from one edge or both than is given, and one just inside the true gap may be missed. The edges' error also passes into the formation energies of charged states, and of those with a shallow or localised carrier.", "At a charge of +3, some of the holes are in a bond between the host's own O atoms. In r²SCAN the lowest such bond that we found in the perfect crystal, calculated likewise, has its own level (+2/0) 0.00 eV above the valence-band top. To move two of the defect's holes into one far away would cost 1.86 eV at +3 (by that bond's energy in the first supercell). The perfect crystal wasn't tried with several such bonds, which may attract each other, so a level at which a second one forms may still be the host's.", "The chemical potentials rest on energies at 0 K in r²SCAN, by our DFT code, of the elements, the host and any competing phases, each relaxed within its symmetry and searched for lower magnetic states in small cells. Those phases were picked from lists of known and predicted crystals by earlier calculations and learned potentials' estimates, so one may have been missed. Unmeasured cells that seem to be only the host with a little of the guest weren't counted.", "Between the charges +3 and +1 this Ba's Bader charge changes by only 0.05 e, so the carriers that make that difference probably lie mostly on the host's atoms.", "Between the charges +1 and −1 this Ba's Bader charge changes by only 0.02 e, so the carriers that make that difference probably lie mostly on the host's atoms."], "on HSE06": ["Our DFT code then relaxed the perfect cell and six of the defect's structures in HSE06, on the same lattice. The perfect cell's atoms moved by up to 0.03 Å, which gained 0.03 eV, and the defect's structures were given the same moves beforehand. The valence-band top and the gap of 5.48 eV are HSE06's by our DFT code for the crystal's own cell, whose atoms were relaxed likewise, but on a k-mesh and with its symmetry kept. That widened the gap by 0.16 eV.", "At each structure's end our DFT code searched for a lower electronic state, with the net spin free. The atoms were held in that search, so it can miss a state that is lower only once they have moved. For the states that count it found none more than 0.03 eV lower.", "As the Fermi level rises through the gap, the defect's charge goes from +3 to +1, then −1. (+3/+1) lies 0.96 eV above the valence-band top and 4.52 eV below the conduction-band bottom. It takes more than one electron at once (negative U), and there the charge +2 lies 0.21 eV higher. (+1/−1) lies 2.03 eV above the valence-band top and 3.45 eV below the conduction-band bottom. It takes more than one electron at once (negative U), and there the charge 0 lies 0.20 eV higher.", "Counting from the valence-band top, the study from r²SCAN's energies, in HSE06's gap of 5.32 eV on r²SCAN's structure, has (+3/+1) at 0.91 eV; (+1/0) at 1.94 eV; (0/−1) at 2.10 eV. That study's energy at a charge of 0 isn't plain r²SCAN's, whose self-interaction tends to spread a carrier. The trapped hole's energy is taken from its orbital, as calculated in the same structure without that carrier.", "At a charge of −1, it has 6 O at 2.24 to 2.45 Å, where Al had 6 O at 1.91 Å, and lies 0.5 Å off the site, and 3 O atoms have moved 0.7 Å away from the defect's site.", "The defect's own relaxation in HSE06 gained 0.11 eV at +3, 0.09 eV at +2, 0.09 eV at +1, 0.05 eV at 0 and 0.06 eV at −1. With self-interaction taken out, the study in r²SCAN traps a hole 2.10 eV from the valence-band top, at a charge of 0. Methods can differ by half an eV or more on such a carrier, even on one structure.", "The following capture's numbers are only for information, and aren't settled, since one of its two states isn't counted as stable. At a charge of 0 the defect can capture an electron from the conduction-band bottom, which frees 3.65 eV. Of that relaxation, 0.32 eV is the correction for the cell's size, mostly for the ions' polarisation beyond it. The motion and its forces are only those within the cell. By the forces that set off that motion, the phonons' mean energy is 75 meV, and so the Huang–Rhys factor is 23. That makes the band 0.84 eV wide at half its height in the cold, and 0.89 eV at 300 K. The two states' parabolas cross 0.57 eV up, which is the classical barrier to capture without light. Any error in HSE06's gap passes into these energies. This capture is at the level (0/−1), 1.82 eV above the valence-band top and 3.65 eV below the conduction-band bottom. That isn't among the levels above, since the state at a charge of 0 misses being stable by 0.20 eV where it comes nearest. In that state, with one unpaired electron and 82% of the atoms' spin on two O, it has 6 O at 2.25 to 2.55 Å, where Al had 6 O at 1.91 Å, and lies 0.6 Å off the site, and one O atom has moved 1.0 Å away from the defect's site.", "HSE06 often makes so wide a gap too narrow, by a few tenths of an eV or, in the widest, by over 2 eV, so levels may lie further from one edge or both than is given, and one just inside the true gap may be missed.", "The search didn't go past a charge of +3, at which two O are bonded to each other. Such a state can often take a further hole, so a higher charge may be stable.", "At a charge of +3, some of the holes are in a bond between the host's own O atoms. In HSE06 the lowest such bond that we found in the perfect crystal, calculated likewise, has its own level (+2/0) 0.11 eV above the valence-band top. To move two of the defect's holes into one far away would cost 1.74 eV at +3 (by that bond's energy in the first supercell). The perfect crystal wasn't tried with several such bonds, which may attract each other, so a level at which a second one forms may still be the host's."], "on DD-RSH-CAM": ["Our DFT code then relaxed the perfect cell and six of the defect's structures in DD-RSH-CAM, on the same lattice. The perfect cell's atoms moved by up to 0.02 Å, which gained 0.02 eV, and the defect's structures were given the same moves beforehand. The valence-band top and the gap of 6.42 eV are DD-RSH-CAM's by our DFT code for the crystal's own cell, whose atoms were relaxed likewise, but on a k-mesh and with its symmetry kept. That widened the gap by 0.10 eV. DD-RSH-CAM's share of exact exchange falls from 100% at short range to 23% at long range, which is the inverse of the crystal's electronic permittivity, and is half way between at 0.3 Å.", "At each structure's end our DFT code searched for a lower electronic state, with the net spin free. The atoms were held in that search, so it can miss a state that is lower only once they have moved. For the states that count it found none more than 0.03 eV lower.", "As the Fermi level rises through the gap, the defect's charge goes from +3 to +1, then −1. (+3/+1) lies 1.73 eV above the valence-band top and 4.69 eV below the conduction-band bottom. It takes more than one electron at once (negative U), and there the charge +2 lies 0.21 eV higher. (+1/−1) lies 2.79 eV above the valence-band top and 3.63 eV below the conduction-band bottom. It takes more than one electron at once (negative U), and there the charge 0 lies 0.17 eV higher.", "Counting from the valence-band top, the study from r²SCAN's energies, in HSE06's gap of 5.3 eV, has (+3/+1) at 0.91 eV; (+1/0) at 1.94 eV; (0/−1) at 2.10 eV. That puts (+3/+1) 4.41 eV, (+1/0) 3.38 eV and (0/−1) 3.22 eV below HSE06's conduction-band bottom. That study's energy at a charge of 0 isn't plain r²SCAN's, whose self-interaction tends to spread a carrier. The trapped hole's energy is taken from its orbital, as calculated in the same structure without that carrier.", "At a charge of −1, it has 6 O at 2.24 to 2.44 Å, where Al had 6 O at 1.90 Å, and lies 0.5 Å off the site, and 3 O atoms have moved 0.7 Å away from the defect's site. At a charge of +1, it has 6 O at 2.29 to 2.71 Å, where Al had 6 O at 1.90 Å, and lies 0.7 Å off the site, and one O atom has moved 1.4 Å away from the defect's site, and two O have formed a bond of 1.41 Å.", "The defect's own relaxation in DD-RSH-CAM gained 0.17 eV at +3, 0.13 eV at +2, 0.12 eV at +1, 0.07 eV at 0 and 0.09 eV at −1. With self-interaction taken out, the study in r²SCAN traps a hole 2.10 eV from the valence-band top, at a charge of 0. Methods can differ by half an eV or more on such a carrier, even on one structure.", "The following capture's numbers are only for information, and aren't settled, since one of its two states isn't counted as stable. At a charge of 0 the defect can capture an electron from the conduction-band bottom, which frees 3.80 eV. The atoms then move, by 4.7 amu^½ Å in mass-weighted distance, and give 1.79 eV to phonons, so the emission peaks at 2.01 eV. Of that relaxation, 0.32 eV is the correction for the cell's size, mostly for the ions' polarisation beyond it. The motion and its forces are only those within the cell. By the forces that set off that motion, the phonons' mean energy is 78 meV, and so the Huang–Rhys factor is 23. That makes the band 0.88 eV wide at half its height in the cold, and 0.92 eV at 300 K. The two states' parabolas cross 0.57 eV up, which is the classical barrier to capture without light. Any error in DD-RSH-CAM's gap passes into these energies. This capture is at the level (0/−1), 2.62 eV above the valence-band top and 3.80 eV below the conduction-band bottom. That isn't among the levels above, since the state at a charge of 0 misses being stable by 0.17 eV where it comes nearest. In that state, with one unpaired electron and 85% of the atoms' spin on two O, it has 6 O at 2.26 to 2.55 Å, where Al had 6 O at 1.90 Å, and lies 0.5 Å off the site, and one O atom has moved 1.0 Å away from the defect's site.", "In our tests on oxides of Zn, Cd or main-group metals, DD-RSH-CAM's gap was usually wider than the measured one, in nine of them by 0.7 eV on average. So this gap may be too wide, and levels may lie nearer one edge or both than is given.", "The search didn't go past a charge of +3, at which two O are bonded to each other. Such a state can often take a further hole, so a higher charge may be stable.", "At a charge of +3, some of the holes are in a bond between the host's own O atoms. In DD-RSH-CAM the lowest such bond that we found in the perfect crystal, calculated likewise, has its own level (+2/0) 0.89 eV above the valence-band top. To move two of the defect's holes into one far away would cost 1.71 eV at +3 (by that bond's energy in the first supercell). The perfect crystal wasn't tried with several such bonds, which may attract each other, so a level at which a second one forms may still be the host's."]}, "run_times": ["HSE06 single point, with a search for lower states, in our DFT code, 2 runs (80 atoms): 240 to 472 s each on 8 vCPUs (AMD EPYC, Intel Xeon).", "HSE06 relaxation, with a search for lower states, in our DFT code, 7 runs (80 atoms): 300 to 1,676 s each on 8 vCPUs (AMD EPYC, Intel Xeon).", "HSE06 band edges of the host in our DFT code (10 atoms): 9 s on 16 vCPUs (AMD EPYC).", "HSE06 relaxation of the host's own cell in our DFT code (10 atoms): 35 s on 8 vCPUs (Intel Xeon).", "HSE06 band edges of the host in our DFT code (10 atoms): 36 s on 8 vCPUs (Intel Xeon).", "DD-RSH-CAM single point, with a search for lower states, in our DFT code, 2 runs (80 atoms): 349 to 404 s each on 8 vCPUs (AMD EPYC, Intel Xeon).", "DD-RSH-CAM relaxation, with a search for lower states, in our DFT code, 7 runs (80 atoms): 354 to 2,475 s each on 8 vCPUs (AMD EPYC, Intel Xeon).", "DD-RSH-CAM band edges of the host in our DFT code (10 atoms): 19 s on 16 vCPUs (AMD EPYC).", "DD-RSH-CAM relaxation of the host's own cell in our DFT code (10 atoms): 54 s on 8 vCPUs (Intel Xeon).", "DD-RSH-CAM band edges of the host in our DFT code (10 atoms): 38 s on 8 vCPUs (AMD EPYC).", "HSE06 single point of a reference in our DFT code, 2 runs (1 atoms): 11 to 19 s each on 8 vCPUs (AMD EPYC).", "r²SCAN single point, with a search for lower states, in our DFT code, 5 runs (80 atoms): 42 to 145 s each on 8 vCPUs (AMD EPYC, Intel Xeon).", "r²SCAN single point of a reference in our DFT code, 2 runs (1 atoms): 2 to 3 s each on 8 vCPUs (AMD EPYC).", "G₀W₀ of the host in our DFT code (10 atoms): 23 s on 16 vCPUs (Intel Xeon).", "G₀W₀ of a doped supercell in our DFT code, 2 runs (80 atoms): 67 to 172 s each on 16 vCPUs (AMD EPYC)."]}